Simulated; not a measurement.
{"formula": "Na3Co2PdO6", "space_group": "C2", "property": "effective masses", "method": {"name": "r²SCAN+U without spin–orbit coupling or phonons, as the bare bands' conductivity masses, averaged over each edge's carriers at 300 K", "program": "The DFT code and BoltzTraP2 26.3.1"}, "notes": ["A carrier's mass is the harmonic mean over directions.", "The distance to the next band is the least at one k-point, among the states within 0.1 eV of the edge.", "The masses are averaged over magnetic domains.", "The moments are held in their order, which a real crystal may have lost at 300 K. Another order, even of nearly the same energy, can halve or double a heavy mass.", "These masses can depend strongly on the U, and with the same U two codes differed by a quarter in one of our tests. Real carriers in such a crystal may hop as small polarons, which are left out.", "The remaining notes are on the crystal's structure and ground state.", "In our tests on oxides, the gap in r²SCAN with a U missed measured ones by 0.5 eV on average, and was about as often too wide as too narrow.", "r²SCAN+U can choose the wrong magnetic order, or give one to a crystal that really has none.", "With a U, an order of the d orbitals can distort a crystal far more than it really does."], "caution": "Some of these results are doubtful; see the notes after them.", "values": {"electron_mass_mₑ": 3.2, "electron_masses_by_direction_mₑ": {"at 12° from [101]": 2.7, "along b": 2.8, "at 15° from [10−1]": 4.8}, "electron_density_of_states_mass_mₑ": 4.5, "effective_density_of_conduction_states_at_300_K_per_cm3": 2.4e+20, "distance_to_the_next_conduction_band_of_its_spin_eV": 0.03, "hole_mass_mₑ": 24, "hole_masses_by_direction_mₑ": {"along b": 18, "at 3° from a": 21, "at 3° from the normal to the ab plane": 45}, "hole_density_of_states_mass_mₑ": 23, "effective_density_of_valence_states_at_300_K_per_cm3": 2.7e+21, "distance_to_the_next_valence_band_of_its_spin_eV": 0.01}, "structure": {"cell": {"a": 5.222, "b": 9.047, "c": 5.512, "beta": 108.47}, "sites": [["Na", "2a", 0, 0, 0], ["Na", "2a", 0, 0.3284, 0], ["Na", "2a", 0, 0.6642, 0], ["Co", "2b", 0, 0.164, 0.5], ["Co", "2b", 0, 0.8311, 0.5], ["Pd", "2b", 0, 0.4974, 0.5], ["O", "4c", 0.2188, 0.6688, 0.7003], ["O", "4c", 0.2341, 0.9875, 0.7001], ["O", "4c", 0.2482, 0.3361, 0.6991]], "relaxed_in": "r²SCAN+U (U = 2.3 eV on Co)", "starting_structure": "a calculated one from the Alexandria database"}, "ground_state": {"method": "r²SCAN+U", "program": "dft", "energy_above_hull_meV_per_atom": 23, "magnetic_order": "antiferromagnetic"}, "notes_on_the_results": {"notes": ["The magnetic cell is twice as large as the crystal's primitive cell. That folds the bands, so the next band can be the same one, brought from another wavevector.", "A check of the slopes at some points suggests that the interpolation makes the holes about 11% too heavy.", "The remaining notes are on the crystal's structure and ground state.", "The crystal's relaxation began in space group C2/m with 12 atoms in the primitive cell, and didn't keep that symmetry.", "In r²SCAN+U, the closest state found with a higher spin on some of its Co lies 319 meV per such Co above the ground state. The balance between spin states depends strongly on the U, so the real crystal may be in another.", "Its low-spin Co has almost no moment, but its two spins fill different mixtures of the d orbitals. This method can give that near a spin crossover, and it may not be real.", "Its competing phases had fewer starts in their searches, so one with Co may have a lower state too, which would raise the energy above the hull."], "on_the_method": {"known_error": "We have no test on magnets or on bands as narrow as its electrons' and holes', whose masses depend strongly on the functional and the U, and whose real carriers often hop as small polarons."}}, "run_times": {"this_property": ["r²SCAN+U single point with band energies, 6 runs (24 atoms, 168 k-points, spin-polarised): from 51 s (bands at 2 k-points) to 2.5 min (bands at 320 k-points) on 16 vCPUs (Intel Xeon), summing to 11 min.", "BoltzTraP2, band interpolation and Boltzmann transport (24 atoms, 16 bands, 435 irreducible k-points): 17 s on 4 vCPUs (AMD EPYC).", "Together these used 3.1 vCPU-hours."]}}